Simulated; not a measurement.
{"formula": "MgCd4S5", "space_group": "R3m", "property": "pair of antisites", "of": {"defect": "Cd and Mg on each other's sites", "charge": 0}, "method": {"name": "r²SCAN+rVV10 supercell, relaxed in a fixed cell", "program": "dft", "known_error": "It wasn't checked against measurement; in our tests larger cells changed it by up to 0.52 eV, and may change it by more where the two atoms aren't neighbours or leave their sites."}, "notes": ["Two nearby atoms of unlike elements, from among Cd and Mg, were exchanged in a supercell of 70 atoms that repeats every 10.9 Å, and all atoms were relaxed in the fixed cell.", "Only the neutral defect was calculated, though in a crystal with a gap a charged one may cost less.", "An element's sites are numbered in the order in which the structure lists them.", "The remaining notes are on the crystal's structure and ground state.", "The gap in r²SCAN+rVV10 is typically 20 to 30% too narrow, by our tests."], "structure": {"cell": {"a": 4.108, "c": 50.325}, "sites": [["Mg", "3a", 0, 0, 0], ["Cd", "3a", 0, 0, 0.2], ["Cd", "3a", 0, 0, 0.398], ["Cd", "3a", 0, 0, 0.6008], ["Cd", "3a", 0, 0, 0.7991], ["S", "3a", 0, 0, 0.1497], ["S", "3a", 0, 0, 0.3476], ["S", "3a", 0, 0, 0.5506], ["S", "3a", 0, 0, 0.7488], ["S", "3a", 0, 0, 0.9515]], "relaxed_in": "r²SCAN+rVV10", "starting_structure": "a calculated one from the Alexandria database"}, "values": {"energy_to_exchange_two_nearby_atoms_eV": -0.05}, "ground_state": {"method": "r²SCAN+rVV10", "program": "dft", "energy_above_hull_meV_per_atom": 16, "magnetic_order": "none"}, "notes_on_the_results": {"notes": ["The cheapest pair is Cd3–Mg (4.08 Å), whose exchange takes −0.05 eV. Since that is below zero, the crystal is lower with some atoms exchanged than in this order.", "The mean distance to the atoms that were nearest to each site goes from 2.53 to 2.44 Å with Mg on Cd3's site (4 S) and from 2.47 to 2.55 Å with Cd on Mg's site (4 S).", "The crystal's gap in r²SCAN+rVV10 is 1.77 eV, and the swap leaves no level deep in it, and no free electrons or holes.", "A learned potential (PET-OMat) gave DFT its first guesses, and found no other low minimum by pushing the atoms around this pair, leaving aside any in which it goes back. Also relaxed: Cd1–Mg (7.12 Å), at the same energy; Cd4–Mg (7.07 Å), at the same energy; Cd2–Mg (4.03 Å), at the same energy."]}, "run_times": {"this_property": ["The learned potential PET-OMat, relaxations of a supercell with an antisite pair (70 atoms, 4 defect positions): 23 s on 16 vCPUs (Intel Xeon).", "r²SCAN+rVV10 relaxation in a fixed cell, 5 runs (70 atoms, 4 k-points, 4 steps): 26 to 32 s each on 16 vCPUs (AMD EPYC), summing to 2.4 min.", "r²SCAN+rVV10 single point, 12 runs (70 atoms): from 37 s (4 k-points, spin-polarised) to 56 s (12 k-points) on 16 vCPUs (AMD EPYC), summing to 8.9 min.", "r²SCAN+rVV10 single point, 2 runs (10 atoms): 14 s (28 k-points) and 25 s (84 k-points) on 4 vCPUs (AMD EPYC).", "Together these used 3.2 vCPU-hours.", "Its runs, timed or not, include those on the perfect crystal."]}}